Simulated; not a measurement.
{"material": "amorphous Al₂Sn₂O₇ on 3C-SiC", "family": "amorphous insulators on silicon, germanium and other cubic channels", "design": {"channel": "3C-SiC", "host": "Sn", "guest": "Al", "share": 0.5, "nitrogen": 0}, "what": "one cell of amorphous Al₂Sn₂O₇", "formula": "Al22Sn22O77", "method": "Quenched from the melt with the learned potential PET-MAD, which also gave the vibrations, and relaxed with its cell in r²SCAN (our DFT code). The gap with vibrations is from one snapshot, so its difference from the gap at rest is noisy. A gap is at Γ. It passes over one filled level for every 20 anions, and up to as many empty ones that are spread over fewer than ten atoms. The optical permittivity is from r²SCAN in VASP.", "check_against_measurements": {"summary": "This method failed its check, against internal photoemission from one group on 12 channels and photoemission from seven groups on silicon. Between channels, a change in the insulator's conduction edge over the channel's valence edge was 0.68 eV off (root mean square), where 0.5 was allowed and predicting no change gives 0.70. A change of insulator was 0.69 eV off for electrons, against 0.64, and 0.87 for holes, against 0.92. Without silica, both were about twice as far off as predicting no change. Against internal photoemission, the conduction edges of insulators other than silica lay 0.5 eV too low on silicon, on average, and 0.5 eV too high on germanium. Barriers for holes were 0.7 eV too high on average, and Al₂O₃'s and HfO₂'s on silicon 0.9 to 2.3 eV too high. Nine of the alloy channels weren't compared, SiGe among them. The channel's gap, which the barrier for electrons subtracts, is unchecked, as are the density, the permittivity and the bonds.", "properties": {}}, "caveats": ["By our own rule, a cell is partly crystallised if its cations' strongest Bragg peak is over half a perfect crystal's. Glassy ones have 0.15 to 0.4 of it, and some lie between.", "The hybrid's gaps of these glasses can miss those of real films by about 2 eV either way. Silica's is 9.9 eV against a measured 8.9 (Afanas'ev and Stesmans, 2000)."], "quench_ps": 14.4, "partly_crystallised": false, "density_g_cm3": 5.011, "optical_permittivity_zz": 3.473, "gap_ev": {"r2scan": 2.261, "hse06": 3.337, "dielectric_dependent_pbe0": 4.447, "dielectric_dependent_pbe0_with_vibrations": 4.278}, "cations": {"Al": {"anions_around": 4.727, "median_bond_angstrom": 1.83}, "Sn": {"anions_around": 5.545, "median_bond_angstrom": 2.065}}, "largest_force_left_ev_angstrom": 0.043, "structure_from_learned_potential": {"lattice_angstrom": [[11.396, 0.0, 0.0], [0.0, 11.396, 0.0], [0.0, 0.0, 11.396]], "sites_fractional": [["Al", 0.3189, 0.2413, 0.8254], ["Sn", 0.8754, 0.7718, 0.7345], ["O", 0.5819, 0.9114, 0.0171], ["Al", 0.4067, 0.6531, 0.0628], ["O", 0.9562, 0.1652, 0.7687], ["O", 0.7625, 0.7862, 0.8751], ["O", 0.5104, 0.814, 0.4779], ["Sn", 0.6114, 0.3259, 0.7795], ["Sn", 0.2191, 0.5095, 0.4934], ["O", 0.1502, 0.3471, 0.4733], ["Sn", 0.4025, 0.9786, 0.0055], ["O", 0.8789, 0.2667, 0.0797], ["Al", 0.9738, 0.0168, 0.8055], ["O", 0.5806, 0.6109, 0.5578], ["O", 0.8205, 0.5959, 0.7029], ["O", 0.9852, 0.9357, 0.4434], ["Al", 0.4879, 0.4799, 0.5759], ["O", 0.5317, 0.4943, 0.369], ["O", 0.3466, 0.3825, 0.8827], ["Sn", 0.8973, 0.8178, 0.006], ["O", 0.3436, 0.1461, 0.9625], ["O", 0.232, 0.6478, 0.0815], ["O", 0.9356, 0.5902, 0.8881], ["O", 0.3459, 0.8472, 0.6882], ["O", 0.7818, 0.1226, 0.2145], ["Sn", 0.6141, 0.8825, 0.8467], ["O", 0.0564, 0.5926, 0.4575], ["O", 0.1952, 0.7339, 0.8612], ["Al", 0.6921, 0.4426, 0.3389], ["O", 0.771, 0.7807, 0.5799], ["O", 0.5653, 0.3464, 0.9516], ["Al", 0.2469, 0.6466, 0.2366], ["Al", 0.1086, 0.1236, 0.2688], ["O", 0.5683, 0.6465, 0.0159], ["O", 0.3089, 0.0724, 0.5929], ["Al", 0.7925, 0.514, 0.8495], ["O", 0.3574, 0.6339, 0.4923], ["O", 0.0045, 0.3744, 0.7101], ["Sn", 0.6614, 0.018, 0.1358], ["Sn", 0.6829, 0.2226, 0.5252], ["O", 0.4112, 0.496, 0.1131], ["O", 0.8604, 0.951, 0.7006], ["O", 0.7473, 0.9109, 0.2793], ["Al", 0.2083, 0.7971, 0.0026], ["O", 0.7618, 0.0521, 0.4852], ["Al", 0.7801, 0.7634, 0.2693], ["O", 0.8163, 0.5029, 0.2453], ["Sn", 0.2915, 0.2361, 0.5117], ["O", 0.5509, 0.7383, 0.7739], ["O", 0.1636, 0.2209, 0.868], ["O", 0.9663, 0.3988, 0.3595], ["O", 0.8589, 0.2842, 0.5538], ["O", 0.596, 0.3748, 0.6098], ["Sn", 0.8698, 0.0371, 0.343], ["O", 0.818, 0.9672, 0.0478], ["Al", 0.3765, 0.1529, 0.217], ["O", 0.899, 0.709, 0.3512], ["O", 0.0299, 0.7082, 0.6769], ["O", 0.9957, 0.0279, 0.2036], ["Al", 0.9117, 0.5467, 0.3757], ["Al", 0.734, 0.6226, 0.574], ["Al", 0.9025, 0.0972, 0.0913], ["Sn", 0.0429, 0.539, 0.7535], ["O", 0.4087, 0.2833, 0.1389], ["Sn", 0.9759, 0.3697, 0.1862], ["Al", 0.0949, 0.2425, 0.727], ["O", 0.3672, 0.4027, 0.5155], ["O", 0.6822, 0.296, 0.3728], ["O", 0.1647, 0.7583, 0.2929], ["O", 0.9767, 0.8644, 0.8577], ["O", 0.262, 0.5076, 0.3123], ["O", 0.3724, 0.2458, 0.3463], ["O", 0.1677, 0.8415, 0.5364], ["O", 0.6508, 0.6768, 0.2757], ["O", 0.1062, 0.9806, 0.7165], ["O", 0.0415, 0.5136, 0.1312], ["O", 0.3865, 0.6015, 0.9133], ["O", 0.8056, 0.7224, 0.1204], ["O", 0.1522, 0.5131, 0.8911], ["O", 0.7115, 0.1943, 0.7018], ["Sn", 0.4082, 0.4081, 0.2704], ["O", 0.777, 0.5306, 0.4584], ["Sn", 0.4698, 0.0589, 0.6697], ["Sn", 0.7072, 0.3123, 0.0564], ["Sn", 0.6932, 0.5799, 0.12], ["O", 0.2023, 0.5412, 0.6729], ["O", 0.0977, 0.2437, 0.1595], ["Sn", 0.4981, 0.6783, 0.3711], ["Sn", 0.4496, 0.7283, 0.6229], ["O", 0.0695, 0.1768, 0.5808], ["O", 0.5246, 0.1419, 0.5279], ["O", 0.3997, 0.6884, 0.2295], ["O", 0.2411, 0.0881, 0.177], ["O", 0.3679, 0.8083, 0.0305], ["O", 0.6368, 0.5126, 0.812], ["O", 0.479, 0.0437, 0.1686], ["O", 0.6202, 0.9523, 0.6793], ["O", 0.1991, 0.1003, 0.3983], ["Al", 0.7495, 0.9411, 0.5923], ["Al", 0.0892, 0.5941, 0.0122], ["O", 0.0524, 0.7504, 0.0466], ["O", 0.9828, 0.1744, 0.3626], ["Sn", 0.0544, 0.7697, 0.4188], ["O", 0.2186, 0.9546, 0.9818], ["Al", 0.998, 0.2828, 0.4739], ["O", 0.4678, 0.9831, 0.8364], ["Al", 0.4263, 0.3757, 0.0146], ["Al", 0.2968, 0.5204, 0.8148], ["Sn", 0.1314, 0.0188, 0.539], ["Al", 0.5282, 0.6079, 0.8565], ["O", 0.6671, 0.1497, 0.0173], ["O", 0.7919, 0.3607, 0.8159], ["O", 0.7719, 0.477, 0.0049], ["O", 0.4268, 0.5515, 0.7086], ["O", 0.465, 0.2138, 0.7625], ["Al", 0.861, 0.2701, 0.7108], ["O", 0.0009, 0.0706, 0.9693], ["O", 0.2483, 0.2756, 0.6854], ["Sn", 0.1655, 0.1236, 0.0135], ["Sn", 0.176, 0.8176, 0.7173], ["O", 0.6284, 0.4159, 0.1812]]}, "structure_after_r2scan": {"lattice_angstrom": [[11.323, -0.058, -0.069], [-0.058, 11.376, -0.082], [-0.069, -0.082, 11.417]], "sites_fractional": [["Al", 0.3203, 0.2408, 0.8238], ["Sn", 0.8755, 0.7742, 0.7349], ["O", 0.5826, 0.9107, 0.0167], ["Al", 0.4065, 0.6534, 0.0639], ["O", 0.9571, 0.167, 0.7671], ["O", 0.7631, 0.7849, 0.8752], ["O", 0.5175, 0.8125, 0.4806], ["Sn", 0.6121, 0.3208, 0.7818], ["Sn", 0.2191, 0.5118, 0.4925], ["O", 0.1504, 0.3481, 0.4713], ["Sn", 0.403, 0.979, 0.0042], ["O", 0.8829, 0.2671, 0.0824], ["Al", 0.9738, 0.0197, 0.8065], ["O", 0.5793, 0.6068, 0.562], ["O", 0.8209, 0.5951, 0.7059], ["O", 0.9853, 0.9368, 0.442], ["Al", 0.4892, 0.4767, 0.5858], ["O", 0.532, 0.4974, 0.3641], ["O", 0.3489, 0.3827, 0.8826], ["Sn", 0.8984, 0.8185, 0.0065], ["O", 0.3455, 0.1462, 0.9611], ["O", 0.2312, 0.6469, 0.0785], ["O", 0.9384, 0.5884, 0.8914], ["O", 0.3509, 0.8552, 0.6814], ["O", 0.7824, 0.125, 0.2158], ["Sn", 0.6161, 0.8839, 0.8471], ["O", 0.0551, 0.5939, 0.4579], ["O", 0.2014, 0.7356, 0.8554], ["Al", 0.6896, 0.4407, 0.3394], ["O", 0.7701, 0.7783, 0.5813], ["O", 0.5661, 0.34, 0.953], ["Al", 0.2428, 0.6452, 0.2334], ["Al", 0.1107, 0.1222, 0.2677], ["O", 0.5694, 0.6468, 0.0184], ["O", 0.3039, 0.0755, 0.5946], ["Al", 0.7928, 0.5131, 0.8518], ["O", 0.3532, 0.6408, 0.4908], ["O", 0.004, 0.3761, 0.7062], ["Sn", 0.6629, 0.0184, 0.1352], ["Sn", 0.6794, 0.2185, 0.5253], ["O", 0.4123, 0.4961, 0.1129], ["O", 0.8585, 0.9523, 0.7017], ["O", 0.7467, 0.9125, 0.2768], ["Al", 0.209, 0.7958, 0.9999], ["O", 0.7606, 0.0493, 0.485], ["Al", 0.7793, 0.7651, 0.2688], ["O", 0.813, 0.5049, 0.2479], ["Sn", 0.2909, 0.2382, 0.5116], ["O", 0.549, 0.7382, 0.7767], ["O", 0.1653, 0.2198, 0.8661], ["O", 0.9642, 0.4001, 0.361], ["O", 0.8569, 0.282, 0.5524], ["O", 0.5948, 0.3701, 0.6138], ["Sn", 0.8696, 0.0381, 0.3429], ["O", 0.8186, 0.9669, 0.0475], ["Al", 0.3777, 0.1529, 0.2176], ["O", 0.8958, 0.7102, 0.3548], ["O", 0.0296, 0.7109, 0.6777], ["O", 0.9952, 0.0273, 0.2027], ["Al", 0.9087, 0.5479, 0.377], ["Al", 0.7336, 0.6203, 0.5764], ["Al", 0.9029, 0.0986, 0.0907], ["Sn", 0.0421, 0.542, 0.751], ["O", 0.405, 0.2828, 0.1384], ["Sn", 0.9829, 0.368, 0.1902], ["Al", 0.0955, 0.2451, 0.7262], ["O", 0.3687, 0.4058, 0.5146], ["O", 0.6736, 0.2952, 0.3758], ["O", 0.159, 0.7554, 0.2901], ["O", 0.9772, 0.8673, 0.859], ["O", 0.2597, 0.5074, 0.3105], ["O", 0.372, 0.2475, 0.3465], ["O", 0.1679, 0.8432, 0.5366], ["O", 0.6484, 0.6801, 0.2745], ["O", 0.1054, 0.9833, 0.716], ["O", 0.0434, 0.5127, 0.1321], ["O", 0.3862, 0.6032, 0.9143], ["O", 0.8083, 0.7223, 0.1213], ["O", 0.1518, 0.5133, 0.8883], ["O", 0.7118, 0.1915, 0.7013], ["Sn", 0.4061, 0.4091, 0.2693], ["O", 0.7757, 0.5286, 0.4607], ["Sn", 0.4648, 0.0509, 0.669], ["Sn", 0.7105, 0.3117, 0.0569], ["Sn", 0.6931, 0.5786, 0.1223], ["O", 0.2012, 0.543, 0.671], ["O", 0.1041, 0.2438, 0.1614], ["Sn", 0.4969, 0.6788, 0.3709], ["Sn", 0.4513, 0.7284, 0.6229], ["O", 0.0697, 0.179, 0.5792], ["O", 0.5219, 0.1338, 0.5286], ["O", 0.3965, 0.6898, 0.2302], ["O", 0.2424, 0.0845, 0.1756], ["O", 0.3678, 0.8099, 0.0349], ["O", 0.6358, 0.5106, 0.8157], ["O", 0.4822, 0.0468, 0.1673], ["O", 0.6186, 0.9489, 0.6793], ["O", 0.1992, 0.0993, 0.3976], ["Al", 0.7474, 0.9394, 0.5918], ["Al", 0.084, 0.5913, 0.0095], ["O", 0.0538, 0.7498, 0.0425], ["O", 0.9839, 0.1765, 0.3603], ["Sn", 0.054, 0.77, 0.4188], ["O", 0.2182, 0.9537, 0.9758], ["Al", 0.9969, 0.284, 0.4742], ["O", 0.4685, 0.9823, 0.8377], ["Al", 0.4276, 0.3742, 0.0154], ["Al", 0.2964, 0.5202, 0.815], ["Sn", 0.13, 0.0204, 0.538], ["Al", 0.528, 0.6078, 0.8584], ["O", 0.6764, 0.1469, 0.0141], ["O", 0.7931, 0.3597, 0.8167], ["O", 0.7734, 0.4765, 0.0068], ["O", 0.4251, 0.5515, 0.711], ["O", 0.4646, 0.2087, 0.7616], ["Al", 0.861, 0.2701, 0.7093], ["O", 0.001, 0.0738, 0.969], ["O", 0.2494, 0.2809, 0.6852], ["Sn", 0.1682, 0.1236, 0.0117], ["Sn", 0.1788, 0.8234, 0.7167], ["O", 0.6281, 0.4114, 0.1806]]}, "run_times": ["r²SCAN and HSE06 on the channel's crystal in our DFT code (8 atoms): 9 s on 16 vCPUs (AMD EPYC).", "melt, quench and vibrations of the glass with PET-MAD, 6 runs (121 atoms): 2,527 to 3,013 s each on 4 vCPUs (AMD EPYC).", "r²SCAN relaxation of the glass in our DFT code, 6 runs (121 atoms): 102 to 208 s each on 16 vCPUs (AMD EPYC, Intel Xeon).", "levels of the glass in our DFT code, once with HSE06 and twice with dielectric-dependent PBE0, 6 runs (121 atoms): 276 to 430 s each on 16 vCPUs (AMD EPYC, Intel Xeon).", "melt and quench of the insulator on the channel with PET-MAD, 10 runs (238 atoms): 495 to 1,336 s each on 16 vCPUs (AMD EPYC, Intel Xeon).", "r²SCAN relaxation of the stack in our DFT code, 10 runs (238 atoms): 74 to 360 s each on 16 vCPUs (AMD EPYC, Intel Xeon)."]}